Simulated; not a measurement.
{"formula": "CuMnTeS", "space_group": "R3m", "property": "Bader charges", "method": {"name": "r²SCAN, with Bader's analysis of the density", "program": "our DFT code", "known_error": "In our tests on over 100 crystals, our DFT code's and VASP's mean charges of an element differed by 0.01 e in the median, and by about 0.3 e at most, in perchlorates, where our DFT code's match a calculation with all the electrons."}, "notes": ["A Bader charge is not an oxidation state: in a salt it's usually smaller, and in an alloy it also counts how the atoms share the space.", "Our own script averages the atoms' charges, and gives any maximum of the density on a bond between two like atoms of a non-metal or metalloid to those atoms.", "Electrons between the atoms, as in an electride, count as an atom's unless the density has a maximum there.", "The values leave out spin–orbit coupling.", "The remaining notes are on the crystal's structure and ground state.", "A non-collinear magnetic order, of which none was calculated, may be lower.", "Without a U, r²SCAN can turn an insulating sulfide or selenide with moments into a metal, as r²SCAN did GaV₄S₈ in our tests, though most such metals had no gap in HSE06 either.", "r²SCAN can give a metal moments that are too large, or that the real one lacks, and can choose the wrong order."], "caution": "The crystal's structure or ground state is in some doubt; see the notes after the results.", "structure": {"cell": {"a": 3.969, "c": 20.346}, "sites": [["Cu", "3a", 0, 0, 0], ["Mn", "3a", 0, 0, 0.4779], ["Te", "3a", 0, 0, 0.6132], ["S", "3a", 0, 0, 0.1112]], "relaxed_in": "r²SCAN", "starting_structure": "a calculated one from the Alexandria database"}, "values": {"mean_charges_e": {"Cu": 0.32, "Mn": 1.17, "Te": -0.37, "S": -1.12}, "mean_basin_volumes_Å3": {"Cu": 15.3, "Mn": 14.6, "Te": 34.8, "S": 27.8}}, "ground_state": {"method": "r²SCAN", "program": "our DFT code", "energy_above_hull_meV_per_atom": 77, "magnetic_order": "antiferromagnetic"}, "notes_on_the_results": {"notes": ["The remaining notes are on the crystal's structure and ground state.", "In its magnetic order, a distortion strains the crystal by up to 1.5% and shifts atoms by up to 0.01 Å, which is averaged out in the structure that is given."]}, "run_times": {"this_property": ["Our DFT code, r²SCAN single point with Bader charges (8 atoms, 1,568 k-points, spin-polarised): 2.3 min on 16 vCPUs (AMD EPYC)."]}}